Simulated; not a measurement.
{"conductor": "W2N (fcc metal with ordered N in half of its octahedral holes)", "space_group": "I4_1/amd (141)", "shape": "a free-standing wire along [100]", "atoms_in_the_bare_cut's_repeat": "W6N3", "nominal_diameter_nm_at_r²SCAN's_lattice": 0.57, "series": ["The wires of W2N (fcc metal with ordered N in half of its octahedral holes) along [100]"], "about": "The ballistic conductance counts the channels that are open along the current, with the atoms at rest. It's the most that this perfect periodic structure could pass, with ideal contacts, and isn't a resistivity: a real line conducts far less once it's longer than a mean free path, and roughness can scatter its surface's states most.", "method": "Plane-wave PAW DFT in VASP, in r²SCAN, PBEsol and RPBE, at 450 eV, with the datasets N and W_sv, about 11 Å of vacuum and no dipole correction. The structure is r²SCAN's, and in PBEsol and RPBE it's scaled evenly to that method's own bulk volume, without being relaxed again. The self-consistent run, which gives the work function, has a Gaussian smearing of 0.06 eV, and k-points that span 60 Å or more. In its fixed potential we took the bands and their slopes at 63 k-points in r²SCAN, on a mesh that is 5 times as fine near the Fermi level. Our own script then continued each level linearly across its cell of that mesh, found the chemical potential at 300 K, and averaged the number of open channels over the electrons' energies. The bulk's values are calculated likewise, along the same direction. The nominal diameter and cross-section are those of a cylinder that holds the conductor's atoms at the bulk's mean volume for an atom. The excess energy is at 0 K, over as much of the bulk crystal as its atoms make. 1 fΩ m² is 10⁻¹⁵ Ω m², and one quantum is 77.5 µS.", "structure_found_by": "Of the round cuts of about this diameter through the crystal, we took the one that breaks the fewest bonds for its girth and keeps near the formula, by a count of bonds and not by DFT. It keeps r²SCAN's bulk lattice along its axis, in the shortest repeat. PBEsol relaxed all its atoms, both as cut and from a shaken start with no symmetry. The shaken one ended no lower, to within 5 meV, so r²SCAN then relaxed the other. Longer repeats and other packings weren't searched, so it needn't be the lowest form, and a real wire might reconstruct or break up. r²SCAN's relaxation has 0.1 eV of smearing, and k-points that span 80 Å or more. With those it also tried a start with parallel moments and one with mixed signs. The cell is 0.037 eV lower with moments, so it was relaxed again with them, and the other methods start from those. Each method's final run also started from larger moments, whose state is taken, with no further relaxation, if it's over 3 meV lower. r²SCAN was also searched again with its final run's settings, from parallel and mixed moments, and the lowest settled state is taken if it's over 3 meV lower, in that method alone and with no further relaxation. Another magnetic order may be lower still.", "tests": "Our sums gave free electrons' exact conductance within 1% in one, two and three dimensions, but they can miscount at a node or a small gap, usually upwards, unless the mesh there is very fine. Several metals' bulk conductances are within about 1% of those that a second code, our DFT code, gave by another method, and CoSi's and CuAl2's within 3%. A finer mesh moved most tested bulks' by at most about 1%. In six wires, of Cu, Ru, Mo, NiAl, CoSi and NbAs, a cutoff of 600 eV, 5 Å more vacuum or denser k-points in the self-consistent run moved r²SCAN's conductance by at most 1.3%, its excess energy by 0.2% and its work function by 0.09 eV (2%). Two other settings matter more. ", "lab_check": "The conductance hasn't been checked against measurements. The work functions missed our check, on 24 clean faces of ten elements, in films of 1.5 nm or more, against Derry, Kern and Worth's recommended values (as arXiv:1902.07811 quotes them). On average r²SCAN's were 0.28 eV (5.9%) off, PBEsol's 0.20 eV (4.2%) and RPBE's 0.41 eV (8.7%), mostly too low, where our mark was 5%. Their changes between faces were 38 to 43% off, against a mark of 35%, though about 89% had the right sign.", "doubts": ["Some of these results are doubtful; see the notes after them."], "results": {"r²SCAN": {"ballistic_conductance_along": {"[100]": {"in_quanta_of_2e2_over_h": 0.0993, "per_area_of_the_cross_section_per_fOhm_m2": 0.0304, "the_bulk's_per_fOhm_m2": 0.879, "over_the_bulk's": 0.0346, "quanta_with_the_chemical_potential_shifted_by_eV": {"-0.2": 1.18, "-0.1": 0.632, "+0.1": 0.565, "+0.2": 1.34}, "conductivity_over_the_bulk's_if_all_states_had_one_lifetime": 0.0158}}, "gap_eV": 0.13, "density_of_states_at_the_chemical_potential_per_eV_and_atom_of_the_conductor": 0.0426, "the_bulk's_density_of_states": 0.504, "work_function_eV": 4.06, "excess_energy_eV_per_atom": 1.308, "excess_energy_per_nominal_surface_J_m2": 2.46, "moments_in_the_atoms'_spheres_muB": {"least": -0.12, "most": 0.23, "sum": 0.51}}, "PBEsol": {"lengths_scaled_by": 0.9955, "ballistic_conductance_along": {"[100]": {"in_quanta_of_2e2_over_h": 1.01, "per_area_of_the_cross_section_per_fOhm_m2": 0.313, "the_bulk's_per_fOhm_m2": 0.917, "over_the_bulk's": 0.341, "quanta_with_the_chemical_potential_shifted_by_eV": {"-0.2": 1.73, "-0.1": 0.975, "+0.1": 1.32, "+0.2": 1.01}, "percent_in_the_up_spin": 51, "conductivity_over_the_bulk's_if_all_states_had_one_lifetime": 0.15}}, "density_of_states_at_the_chemical_potential_per_eV_and_atom_of_the_conductor": 0.427, "the_bulk's_density_of_states": 0.529, "work_function_eV": 4.19, "excess_energy_eV_per_atom": 1.414, "excess_energy_per_nominal_surface_J_m2": 2.68, "moments_in_the_atoms'_spheres_muB": {"least": -0.01, "most": 0.16, "sum": 0.44}}, "RPBE": {"lengths_scaled_by": 1.0084, "ballistic_conductance_along": {"[100]": {"in_quanta_of_2e2_over_h": 0.47, "per_area_of_the_cross_section_per_fOhm_m2": 0.142, "the_bulk's_per_fOhm_m2": 0.883, "over_the_bulk's": 0.16, "quanta_with_the_chemical_potential_shifted_by_eV": {"-0.2": 1.63, "-0.1": 0.798, "+0.1": 1.2, "+0.2": 1.07}, "percent_in_the_up_spin": 67, "conductivity_over_the_bulk's_if_all_states_had_one_lifetime": 0.0712}}, "density_of_states_at_the_chemical_potential_per_eV_and_atom_of_the_conductor": 0.211, "the_bulk's_density_of_states": 0.553, "work_function_eV": 3.97, "excess_energy_eV_per_atom": 1.096, "excess_energy_per_nominal_surface_J_m2": 2.03, "moments_in_the_atoms'_spheres_muB": {"least": -0.06, "most": 0.22, "sum": 0.52}}, "PBEsol+SOC": {"no_result": "It's magnetic in PBEsol, and we added spin–orbit coupling only where there are no moments."}}, "agreement_on_the_conductance_per_area": {"[100]": {"range_across_methods_as_percent_of_their_mean": 175, "it_is": "below the bulk's in every method"}}, "inside_the_wire": {"about": "In r²SCAN.", "a_bond_joins_atoms_of_the_ideal_cut_within_A": 2.53, "percent_of_the_bulk's_bonds_lost": 28, "mean_change_in_a_bond's_length_percent": 3.5, "widest_distance_across_between_nuclei_A": 4.5, "percent_of_atoms_that_lost_a_bond": 78}, "structure_in_r²SCAN": {"repeat_A": [[4.2964, 0.0, 0.0]], "currents'_directions": {"[100]": [1.0, 0.0, 0.0]}, "atoms_A": [["W", 0.0, 2.664, 6.932], ["W", 2.148, 4.698, 6.602], ["N", 0.0, 5.704, 6.734], ["W", 2.148, 2.789, 5.114], ["N", 0.0, 2.57, 4.827], ["W", 0.0, 4.575, 5.067], ["W", 2.148, 2.732, 8.337], ["N", 2.148, 4.68, 8.789], ["W", 0.0, 4.687, 8.393]], "their_moments_muB": [0.01, -0.12, -0.01, 0.22, -0.01, 0.23, 0.18, 0.0, 0.03]}, "notes_on_the_results": {"doubts": ["An atom moved by 0.8 Å from the ideal cut, so this has partly rebuilt itself, and may no longer have the named faces or the crystal's packing.", "It has moments in r²SCAN, unlike the bulk in these runs. r²SCAN tends to overestimate a metal's moments, so they may be too large or spurious.", "In r²SCAN it has a gap, so only thermal carriers conduct, and their number is very unsure, as these functionals usually underestimate gaps. The work function is then counted from within that gap.", "In RPBE the conductance changes by over half within 0.1 eV of the chemical potential, so a small error in the levels would move it much."]}, "run_times": ["r²SCAN relaxation of a bulk crystal, in VASP, 2 runs (6 atoms): 112 to 322 s each on 16 vCPUs (AMD EPYC).", "r²SCAN bands of a bulk crystal, in VASP (6 atoms): 611 s on 32 vCPUs (AMD EPYC).", "PBEsol relaxation of a bulk crystal, in VASP, 2 runs (6 atoms): 56 to 221 s each on 16 vCPUs (AMD EPYC).", "PBEsol bands of a bulk crystal, in VASP (6 atoms): 318 s on 32 vCPUs (AMD EPYC).", "RPBE relaxation of a bulk crystal, in VASP, 2 runs (6 atoms): 102 to 159 s each on 16 vCPUs (AMD EPYC).", "RPBE bands of a bulk crystal, in VASP (6 atoms): 230 s on 32 vCPUs (AMD EPYC).", "PBEsol bands with spin–orbit coupling of a bulk crystal, in VASP (6 atoms): 969 s on 32 vCPUs (AMD EPYC).", "PBEsol relaxation of a wire, in VASP, 2 runs (9 atoms): 258 to 262 s each on 16 vCPUs (Intel Xeon).", "r²SCAN relaxation of a wire, in VASP, 2 runs (9 atoms): 475 to 739 s each on 16 vCPUs (AMD EPYC).", "r²SCAN single point of a wire, in VASP, 5 runs (9 atoms): 218 to 1,066 s each on 16 vCPUs (AMD EPYC, Intel Xeon).", "r²SCAN relaxation of a wire, in VASP, which ended unfinished (9 atoms): 869 s on 16 vCPUs (AMD EPYC).", "r²SCAN bands of a wire, in VASP (9 atoms): 1,990 s on 16 vCPUs (AMD EPYC).", "r²SCAN single point of a bulk crystal, in VASP (6 atoms): 413 s on 16 vCPUs (AMD EPYC).", "PBEsol bands of a wire, in VASP (9 atoms): 631 s on 16 vCPUs (AMD EPYC).", "PBEsol single point of a wire, in VASP (9 atoms): 131 s on 16 vCPUs (AMD EPYC).", "PBEsol single point of a bulk crystal, in VASP (6 atoms): 106 s on 16 vCPUs (Intel Xeon).", "RPBE bands of a wire, in VASP (9 atoms): 1,063 s on 16 vCPUs (AMD EPYC).", "RPBE single point of a wire, in VASP (9 atoms): 156 s on 16 vCPUs (AMD EPYC).", "RPBE single point of a bulk crystal, in VASP (6 atoms): 211 s on 16 vCPUs (AMD EPYC)."]}